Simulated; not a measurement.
{"formula": "TbAl", "space_group": "Pbcm", "property": "shifts of the vibrations at Γ with pressure", "method": {"name": "harmonic modes at Γ, from force constants by perturbation theory in r²SCAN, in cells with 2% less and more volume, with the shape and atoms relaxed", "program": "Our DFT code, with our own scripts for the modes and their slopes", "known_error": "In our only test on a metal, Sb, the slope was nearly twice the measured one, while in 14 insulators without moments, half of 62 measured slopes, all under 10 cm⁻¹ per GPa, were met within 0.4."}, "notes": ["A Grüneisen parameter is −d ln ν/d ln V, and a slope is that times the frequency over the bulk modulus, both at zero pressure and 0 K.", "Under 50 cm⁻¹ neither a Grüneisen parameter nor a slope counts as a value, since a small error in the forces can change them much.", "In our tests, two codes' Grüneisen parameters differed by up to 0.15 for lines above 170 cm⁻¹, and mostly by up to 0.4 for those from 90 to 150, and none under 90 was compared. For a line near 90 cm⁻¹ that pressure softens fast, they were −5.9 and −4.4.", "In our tests on 20 non-magnetic metals in r²SCAN, 1.5 times the k-points along each axis changed the highest line's Grüneisen parameter by 3% or less in 18, and by 10 and 14% in the other two.", "The k-points can move a metal's low modes far: in our tests a denser mesh raised one by half in one metal, and made a large imaginary one real in another.", "Our tests of these vibrations against measurement had no crystal with a partly filled 4f shell in the core.", "The remaining notes are on the crystal's structure and ground state.", "Tb is calculated as trivalent, with its 4f electrons held in the core, so their moment and levels are left out. Its PAW file is pslibrary's, regenerated with an added f projector that was set by agreement with VASP."], "caution": "Some of these results are doubtful; see the notes after them.", "structure": {"cell": {"a": 5.833, "b": 11.441, "c": 5.619}, "sites": [["Tb", "4d", 0.0955, 0.1665, 0.25], ["Tb", "4d", 0.3354, 0.4857, 0.25], ["Al", "4c", 0.5665, 0.25, 0], ["Al", "4d", 0.165, 0.9003, 0.25]], "relaxed_in": "r²SCAN", "starting_structure": "a calculated one from the Materials Project"}, "values": {"highest_mode_slope_cm-1_per_GPa": 8.0, "highest_mode_gruneisen_parameter": 1.57, "least_gruneisen_parameter_of_modes_from_50_cm-1": 0.6, "modes": [{"frequency_cm-1": 49, "symmetry": "B2g", "allowed_in": "Raman", "gruneisen_parameter": null, "slope_cm-1_per_GPa": null, "kinetic_energy_and_motion": "Tb 94%"}, {"frequency_cm-1": 64, "symmetry": "Ag", "allowed_in": "Raman", "gruneisen_parameter": 1.3, "slope_cm-1_per_GPa": 1.3, "kinetic_energy_and_motion": "Tb 94%"}, {"frequency_cm-1": 66, "symmetry": "Au", "allowed_in": "neither Raman nor infrared", "gruneisen_parameter": 1.0, "slope_cm-1_per_GPa": 1.0, "kinetic_energy_and_motion": "Tb 95%"}, {"frequency_cm-1": 69, "symmetry": "B2u", "allowed_in": "infrared", "gruneisen_parameter": 1.6, "slope_cm-1_per_GPa": 1.6, "kinetic_energy_and_motion": "Tb 96%"}, {"frequency_cm-1": 70, "symmetry": "B1g", "allowed_in": "Raman", "gruneisen_parameter": 2.3, "slope_cm-1_per_GPa": 2.4, "kinetic_energy_and_motion": "Tb 99%"}, {"frequency_cm-1": 75, "symmetry": "Ag", "allowed_in": "Raman", "gruneisen_parameter": 1.0, "slope_cm-1_per_GPa": 1.1, "kinetic_energy_and_motion": "Tb 96%"}, {"frequency_cm-1": 77, "symmetry": "B1u", "allowed_in": "infrared", "gruneisen_parameter": 1.8, "slope_cm-1_per_GPa": 2.1, "kinetic_energy_and_motion": "Tb 100%"}, {"frequency_cm-1": 81, "symmetry": "B3g", "allowed_in": "Raman", "gruneisen_parameter": 1.1, "slope_cm-1_per_GPa": 1.3, "kinetic_energy_and_motion": "Tb 100%"}, {"frequency_cm-1": 86, "symmetry": "B1g", "allowed_in": "Raman", "gruneisen_parameter": 1.4, "slope_cm-1_per_GPa": 1.8, "kinetic_energy_and_motion": "Tb 99%"}, {"frequency_cm-1": 86, "symmetry": "B3u", "allowed_in": "infrared", "gruneisen_parameter": 1.8, "slope_cm-1_per_GPa": 2.2, "kinetic_energy_and_motion": "Tb 100%"}, {"frequency_cm-1": 86, "symmetry": "B2u", "allowed_in": "infrared", "gruneisen_parameter": 1.3, "slope_cm-1_per_GPa": 1.7, "kinetic_energy_and_motion": "Tb 95%"}, {"frequency_cm-1": 87, "symmetry": "Ag", "allowed_in": "Raman", "gruneisen_parameter": 1.4, "slope_cm-1_per_GPa": 1.9, "kinetic_energy_and_motion": "Tb 94%"}, {"frequency_cm-1": 94, "symmetry": "B2g", "allowed_in": "Raman", "gruneisen_parameter": 0.7, "slope_cm-1_per_GPa": 1.0, "kinetic_energy_and_motion": "Tb 93%"}, {"frequency_cm-1": 96, "symmetry": "Au", "allowed_in": "neither Raman nor infrared", "gruneisen_parameter": 0.9, "slope_cm-1_per_GPa": 1.2, "kinetic_energy_and_motion": "Tb 99%"}, {"frequency_cm-1": 99, "symmetry": "Ag", "allowed_in": "Raman", "gruneisen_parameter": 0.9, "slope_cm-1_per_GPa": 1.3, "kinetic_energy_and_motion": "Tb 93%"}, {"frequency_cm-1": 101, "symmetry": "B1g", "allowed_in": "Raman", "gruneisen_parameter": 1.6, "slope_cm-1_per_GPa": 2.4, "kinetic_energy_and_motion": "Tb 99%"}, {"frequency_cm-1": 101, "symmetry": "B1g", "allowed_in": "Raman", "gruneisen_parameter": 1.0, "slope_cm-1_per_GPa": 1.5, "kinetic_energy_and_motion": "Tb 95%"}, {"frequency_cm-1": 104, "symmetry": "B2u", "allowed_in": "infrared", "gruneisen_parameter": 1.3, "slope_cm-1_per_GPa": 2.0, "kinetic_energy_and_motion": "Tb 98%"}, {"frequency_cm-1": 106, "symmetry": "B3g", "allowed_in": "Raman", "gruneisen_parameter": 0.6, "slope_cm-1_per_GPa": 0.9, "kinetic_energy_and_motion": "Tb 94%"}, {"frequency_cm-1": 109, "symmetry": "B3u", "allowed_in": "infrared", "gruneisen_parameter": 1.2, "slope_cm-1_per_GPa": 1.9, "kinetic_energy_and_motion": "Tb 98%"}, {"frequency_cm-1": 118, "symmetry": "B3u", "allowed_in": "infrared", "gruneisen_parameter": 1.1, "slope_cm-1_per_GPa": 2.0, "kinetic_energy_and_motion": "Tb 99%"}, {"frequency_cm-1": 162, "symmetry": "B2g", "allowed_in": "Raman", "gruneisen_parameter": 1.6, "slope_cm-1_per_GPa": 3.8, "kinetic_energy_and_motion": "Al 91%"}, {"frequency_cm-1": 166, "symmetry": "B1u", "allowed_in": "infrared", "gruneisen_parameter": 1.5, "slope_cm-1_per_GPa": 3.7, "kinetic_energy_and_motion": "Al 89%"}, {"frequency_cm-1": 189, "symmetry": "B1u", "allowed_in": "infrared", "gruneisen_parameter": 1.67, "slope_cm-1_per_GPa": 4.7, "kinetic_energy_and_motion": "Al 96%"}, {"frequency_cm-1": 190, "symmetry": "B2u", "allowed_in": "infrared", "gruneisen_parameter": 1.8, "slope_cm-1_per_GPa": 5.1, "kinetic_energy_and_motion": "Al 87%"}, {"frequency_cm-1": 192, "symmetry": "B3u", "allowed_in": "infrared", "gruneisen_parameter": 1.67, "slope_cm-1_per_GPa": 4.8, "kinetic_energy_and_motion": "Al 89%"}, {"frequency_cm-1": 192, "symmetry": "B1g", "allowed_in": "Raman", "gruneisen_parameter": 1.58, "slope_cm-1_per_GPa": 4.5, "kinetic_energy_and_motion": "Al 99%"}, {"frequency_cm-1": 193, "symmetry": "B2g", "allowed_in": "Raman", "gruneisen_parameter": 1.68, "slope_cm-1_per_GPa": 4.8, "kinetic_energy_and_motion": "Al 98%"}, {"frequency_cm-1": 194, "symmetry": "Au", "allowed_in": "neither Raman nor infrared", "gruneisen_parameter": 1.52, "slope_cm-1_per_GPa": 4.4, "kinetic_energy_and_motion": "Al 95%"}, {"frequency_cm-1": 194, "symmetry": "Ag", "allowed_in": "Raman", "gruneisen_parameter": 1.75, "slope_cm-1_per_GPa": 5.0, "kinetic_energy_and_motion": "Al 85%, Tb 15%"}, {"frequency_cm-1": 194, "symmetry": "B3g", "allowed_in": "Raman", "gruneisen_parameter": 1.55, "slope_cm-1_per_GPa": 4.5, "kinetic_energy_and_motion": "Al 95%"}, {"frequency_cm-1": 239, "symmetry": "B3g", "allowed_in": "Raman", "gruneisen_parameter": 1.76, "slope_cm-1_per_GPa": 6.2, "kinetic_energy_and_motion": "Al 99%"}, {"frequency_cm-1": 244, "symmetry": "Au", "allowed_in": "neither Raman nor infrared", "gruneisen_parameter": 1.69, "slope_cm-1_per_GPa": 6.1, "kinetic_energy_and_motion": "Al 99%"}, {"frequency_cm-1": 254, "symmetry": "B2u", "allowed_in": "infrared", "gruneisen_parameter": 1.43, "slope_cm-1_per_GPa": 5.4, "kinetic_energy_and_motion": "Al 92%"}, {"frequency_cm-1": 255, "symmetry": "B1g", "allowed_in": "Raman", "gruneisen_parameter": 1.36, "slope_cm-1_per_GPa": 5.1, "kinetic_energy_and_motion": "Al 98%"}, {"frequency_cm-1": 259, "symmetry": "B2g", "allowed_in": "Raman", "gruneisen_parameter": 1.56, "slope_cm-1_per_GPa": 6.0, "kinetic_energy_and_motion": "Al 99%"}, {"frequency_cm-1": 260, "symmetry": "Ag", "allowed_in": "Raman", "gruneisen_parameter": 1.37, "slope_cm-1_per_GPa": 5.3, "kinetic_energy_and_motion": "Al 95%"}, {"frequency_cm-1": 260, "symmetry": "B1u", "allowed_in": "infrared", "gruneisen_parameter": 1.5, "slope_cm-1_per_GPa": 5.8, "kinetic_energy_and_motion": "Al 100%"}, {"frequency_cm-1": 262, "symmetry": "B3u", "allowed_in": "infrared", "gruneisen_parameter": 1.25, "slope_cm-1_per_GPa": 4.9, "kinetic_energy_and_motion": "Al 96%"}, {"frequency_cm-1": 264, "symmetry": "B2u", "allowed_in": "infrared", "gruneisen_parameter": 1.7, "slope_cm-1_per_GPa": 6.6, "kinetic_energy_and_motion": "Al 97%"}, {"frequency_cm-1": 267, "symmetry": "B1g", "allowed_in": "Raman", "gruneisen_parameter": 1.76, "slope_cm-1_per_GPa": 7.0, "kinetic_energy_and_motion": "Al 97%"}, {"frequency_cm-1": 305, "symmetry": "B3u", "allowed_in": "infrared", "gruneisen_parameter": 1.43, "slope_cm-1_per_GPa": 6.5, "kinetic_energy_and_motion": "Al 98%"}, {"frequency_cm-1": 316, "symmetry": "Ag", "allowed_in": "Raman", "gruneisen_parameter": 1.35, "slope_cm-1_per_GPa": 6.3, "kinetic_energy_and_motion": "Al 97%"}, {"frequency_cm-1": 335, "symmetry": "B2u", "allowed_in": "infrared", "gruneisen_parameter": 1.63, "slope_cm-1_per_GPa": 8.1, "kinetic_energy_and_motion": "Al 99%"}, {"frequency_cm-1": 342, "symmetry": "B1g", "allowed_in": "Raman", "gruneisen_parameter": 1.57, "slope_cm-1_per_GPa": 8.0, "kinetic_energy_and_motion": "Al 99%"}], "bulk_modulus_GPa": 67, "percent_change_of_axes_for_1_percent_of_volume": {"a": 0.34, "b": 0.3, "c": 0.36}}, "ground_state": {"method": "r²SCAN", "program": "our DFT code", "energy_above_hull_meV_per_atom": 0, "magnetic_order_without_4f_moments": "none"}, "notes_on_the_results": {"notes": ["If it's really a metal, free electrons largely hide the infrared lines.", "A separate calculation of its harmonic spectrum, by frozen waves, found no imaginary mode at its own wavevectors.", "The remaining notes are on the crystal's structure and ground state.", "Learned potentials relaxed some other structures of this formula and put them higher, and DFT didn't calculate them, so one may still be lower."]}, "run_times": {"this_property": ["Our DFT code, r²SCAN relaxation in a fixed cell, 6 runs (16 atoms, 216 k-points): from 25 s to 41 s (both of those: 3 steps) on 16 vCPUs (Intel Xeon), summing to 3.6 min.", "Our DFT code, r²SCAN DFPT Γ-point phonons with their ground state, 3 runs (16 atoms, 216 k-points): 15 to 23 min each on 16 vCPUs (Intel Xeon), summing to 59 min.", "Together these used 17 vCPU-hours."]}}